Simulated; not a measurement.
{"formula": "Cu3TaTeSe2S", "space_group": "Cm", "property": "lattice thermal conductivity", "of": {"temperature_K": 600}, "method": {"name": "the phonons' Boltzmann equation with three-phonon, four-phonon and isotope scattering, and wave-like tunnelling between branches, on forces from r²SCAN", "program": "The DFT code, phono3py 4.13 and FourPhonon 1.3, with our own scripts for the force constants", "known_error": "In our test of r²SCAN near 300 K on 7 crystals with such strongly damped phonons, it was typically a factor of 1.4 from the measured value, and mostly too low."}, "notes": ["Te and Se are ordered here on sites with like surroundings, over which a real sample may mix them at random. The conductivity is the ordered model's. Scattering by disorder is left out, so the disordered alloy's may be several times lower, above all where it mixes unlike masses.", "The conductivity is a mean over directions, for the perfect lattice as it is at 0 K, whether or not that survives to this temperature.", "The force constants were fitted to the forces in 178 randomly displaced supercells, with Born charges found by perturbation theory with r²SCAN.", "The strongest bonds set the cubic forces' share, which says little of a loosely held atom.", "The carriers' medians are weighted by the heat that each mode carries, and that of the free path needn't be the product of the other two. These medians follow whichever modes still carry the heat, so more scattering can raise them.", "Branches are counted from the lowest at each wavevector.", "The phonons' mesh has 1,078 wavevectors, and a listed mode's share of the heat is that of all its equivalent wavevectors together. The modes nearest Γ also stand for the longer waves that the mesh misses, so their shares, and those of the lowest frequencies, depend on the mesh.", "Tunnelling between branches is in the conductivity, and is left out of the shares of the heat and of the medians.", "An element's sites are numbered in the order in which the structure lists them.", "Wavevectors q are in the reciprocal axes of the conventional cell.", "The values leave out spin–orbit coupling.", "The remaining notes are on the crystal's structure and ground state.", "r²SCAN puts Cu's and Ag's filled d levels too high, so such a compound's gap is typically 0.6 to 1.1 eV too narrow, and can close."], "caution": "Some of these results are doubtful; see the notes after them.", "values": {"conductivity_W_per_m_K": 2.1, "conductivity_by_axis_W_per_m_K": {"a": 2.0, "b": 2.1, "c": 2.0}, "principal_conductivities_W_per_m_K": [1.9, 2.1, 2.1], "isotopically_pure_conductivity_W_per_m_K": 2.1, "conductivity_in_100_nm_grains_W_per_m_K": 1.4, "conductivity_by_axis_within_one_100_nm_grain_W_per_m_K": {"a": 1.4, "b": 1.4, "c": 1.4}, "frequency_below_which_heat_is_carried_in_100_nm_grains_cm-1": {"50%": 39, "90%": 66}, "percent_of_heat_by_the_lowest_three_branches_in_100_nm_grains": 89, "lattice_thermal_diffusivity_mm2_per_s": 1.2, "isochoric_heat_capacity_MJ_per_m3_K": 1.76, "heat_carriers": {"median_free_path_nm": 37, "median_speed_km_per_s": 1.8, "median_lifetime_ps": 19, "percent_of_heat_capacity_that_carries_half_the_heat": 0.78}, "frequency_below_which_heat_is_carried_cm-1": {"50%": 32, "90%": 60}, "percent_of_heat_by_frequency_cm-1": {"0 to 20": 25, "20 to 30": 23, "30 to 40": 17, "40 to 50": 16, "50 to 60": 9, "60 to 70": 6, "over 70": 4}, "percent_of_heat_by_branch": {"1": 31, "2": 29, "3": 32, "4": 4, "5": 1, "6": 1, "7 to 24": 2}, "modes_that_carry_the_most_heat": [{"branch": 3, "at": "q = (1/7, 0, 0)", "equivalent_wavevectors": 2, "frequency_cm-1": 19, "speed_km_per_s": 3.2, "lifetime_ps": 64, "percent_of_heat": 2.6}, {"branch": 3, "at": "q = (0, 1/7, 0)", "equivalent_wavevectors": 2, "frequency_cm-1": 19, "speed_km_per_s": 3.2, "lifetime_ps": 58, "percent_of_heat": 2.5}, {"branch": 3, "at": "q = (0, 1/7, 1/11)", "equivalent_wavevectors": 4, "frequency_cm-1": 27, "speed_km_per_s": 3.2, "lifetime_ps": 32, "percent_of_heat": 2.2}, {"branch": 3, "at": "q = (1/7, 1/7, 0)", "equivalent_wavevectors": 4, "frequency_cm-1": 29, "speed_km_per_s": 3.3, "lifetime_ps": 26, "percent_of_heat": 2.0}, {"branch": 3, "at": "q = (0, 0, 1/11)", "equivalent_wavevectors": 2, "frequency_cm-1": 19, "speed_km_per_s": 3.5, "lifetime_ps": 41, "percent_of_heat": 1.8}, {"branch": 2, "at": "q = (0, 1/7, 0)", "equivalent_wavevectors": 2, "frequency_cm-1": 13, "speed_km_per_s": 2.2, "lifetime_ps": 88, "percent_of_heat": 1.8}, {"branch": 1, "at": "q = (1/7, 0, 0)", "equivalent_wavevectors": 2, "frequency_cm-1": 11, "speed_km_per_s": 1.9, "lifetime_ps": 110, "percent_of_heat": 1.6}, {"branch": 2, "at": "q = (1/7, 0, 0)", "equivalent_wavevectors": 2, "frequency_cm-1": 13, "speed_km_per_s": 2.2, "lifetime_ps": 80, "percent_of_heat": 1.6}], "heat_capacity_weighted_anharmonic_linewidth_percent_of_frequency": 5.9, "that_linewidth_without_four_phonon_scattering_percent": 2.3, "cubic_forces_at_classical_thermal_displacements_percent_of_harmonic": 27, "four_phonon_percent_of_heat_carrying_phonons_scattering": 14, "tunnelling_percent_of_conductivity": 4}, "structure": {"cell": {"a": 8.033, "b": 8.074, "c": 5.712, "beta": 92.48}, "sites": [["Cu", "2a", 0, 0, 0], ["Cu", "4b", 0.2443, 0.2432, 0.4933], ["Ta", "2a", 0.992, 0, 0.4983], ["Te", "2a", 0.7204, 0, 0.2189], ["Se", "4b", 0.4995, 0.2533, 0.7441], ["S", "2a", 0.2235, 0, 0.2729]], "relaxed_in": "r²SCAN", "starting_structure": "a calculated one from the Materials Project"}, "ground_state": {"method": "r²SCAN", "program": "dft", "energy_above_hull_meV_per_atom": 0, "magnetic_order": "none"}, "notes_on_the_results": {"notes": ["The direction of the lowest principal value lies 39° from c.", "The conductivity would be 18% higher without four-phonon scattering, and 1% lower in the relaxation-time approximation.", "Our own correction for the longest sound waves, which phono3py's mesh samples poorly, gives 13% of the conductivity.", "The grains' walls are taken to scatter every phonon. The conductivity in grains includes 0.08 W/(m K) of tunnelling, which was calculated again with the walls' scattering added to the modes' widths. The values by axis within one grain include tunnelling.", "Tunnelling isn't calculated again for the mean values without four-phonon scattering and with one isotope of each element, but is held at 0.08 W/(m K).", "By the fitted force constants, the lowest optical mode at Γ is 72 cm⁻¹, with 49% of its kinetic energy on Cu (34% on Cu2 and 15% on Cu1), 26% on Te and 24% on Se; and the lowest mode of the waves that double the cell, at q = (1/2, 1/2, 0), is 37 cm⁻¹, with 28% of its kinetic energy on Cu (18% on Cu1), 27% on Ta, 22% on Se and 19% on Te. Under 40 cm⁻¹ the fit can be off by tens of cm⁻¹, and can hide a weak instability. A mode can be low because its atoms are heavy, so these shares needn't show which atom is held most loosely.", "At 600 K its phonons are strongly damped. Heat then also shifts their frequencies, which is left out, and can change the value by a third or more.", "A separate calculation of its harmonic spectrum, by frozen waves, found no imaginary mode at its own wavevectors."]}, "run_times": {"this_property": ["Drawing of randomly displaced supercells: 2 s on 4 vCPUs (AMD EPYC).", "r²SCAN single point, 62 runs: from 9 s (32 atoms, 12 k-points) to 30 s (40 atoms, 12 k-points) on 16 vCPUs, summing to 15 min.", "r²SCAN single point, 120 runs: from 20 s (24 atoms, 2×2×2 k-mesh) to 61 s (40 atoms, 6 k-points) on 4 vCPUs (AMD EPYC), summing to 70 min.", "r²SCAN DFPT permittivity and Born charges with their ground state (8 atoms, 96 k-points, further k-points of its own for the field's response): 30 s on 16 vCPUs (AMD EPYC).", "phono3py and FourPhonon, phonon Boltzmann transport with three-phonon scattering and randomly sampled four-phonon processes, after a fit of force constants to given forces (8 atoms, 1,078 three-phonon q-points): 4.2 min on 16 vCPUs (Intel Xeon).", "Together these used 10 vCPU-hours."]}}